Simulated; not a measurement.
{"formula": "Sb2Te3", "space_group": "R-3m", "property": "the optical frequencies, with the atoms that move in each", "method": {"name": "lattice dynamics at Γ, starting from the crystal as relaxed in BEEF-vdW", "program": "VASP 6.6.1", "run_in": "BEEF-vdW", "as_run": ["VASP calculated the vibrations at Γ from displacements in BEEF-vdW, for the relaxed crystal."], "in_general": "The harmonic frequencies at the zone centre of the primitive cell are calculated in the ground state's own method and magnetic order, for a metal or an insulator. They leave out the longitudinal shift, anharmonicity and the rest of the zone, so they can't show that a crystal is stable. Against 15 or more crystals' measurements, r²SCAN's and HSE06's highest frequency was typically 2 or 3% off, more if soft. Our DFT code gives the force constants, or VASP the forces on displaced atoms, from which our own scripts take them. The scripts impose the crystal's symmetry and the acoustic sum rule, and find the modes."}, "notes": ["VASP calculated the vibrations at Γ from displacements in BEEF-vdW, for the relaxed crystal."], "structure": {"cell": {"a": 4.365, "c": 32.765}, "sites": [["Sb", "6c", 0, 0, 0.3952], ["Te", "3a", 0, 0, 0], ["Te", "6c", 0, 0, 0.2193]], "relaxed_in": "BEEF-vdW", "starting_structure": "a measured one from the Crystallography Open Database"}, "values": {"lowest_optical_vibration_at_Γ_in_cm⁻¹": 42, "highest_vibration_at_Γ_without_the_longitudinal_shift_in_cm⁻¹": 161}, "notes_on_the_results": {"notes": ["Optical vibrations at Γ in cm⁻¹, each with the element that has the largest share of its kinetic energy: 42 (×2, 57% Sb), 53 (×2, 59% Sb), 59 (64% Te), 95 (×2, 98% Te), 104 (98% Te), 105 (×2, 57% Te), 147 (59% Sb), 161 (64% Sb). In a polar crystal these are the transverse frequencies.", "Each element's frequency in cm⁻¹, if one of its atoms moved in every primitive cell, all in step, with the other atoms held, as a root mean square over sites and directions: Sb 88 and Te 85. The root mean square of all the frequencies at Γ, with the three acoustic ones as zero, is 86 cm⁻¹."]}, "run_times": {"this_calculation": ["VASP, BEEF-vdW forces in one displaced cell for Γ phonons, 10 runs (5 atoms): from 2.1 min to 6.5 min (both of those: 338 k-points) on 16 vCPUs, summing to 42 min."]}}